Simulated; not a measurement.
{"formula": "Sr2Ag4AuZn3", "space_group": "P-4m2", "property": "electric field gradients and quadrupole couplings", "method": {"name": "r²SCAN", "program": "dft", "known_error": "These runs use's own PAW data, which differ from the ground state's."}, "notes": ["The gradients are for atoms at rest. Vzz is the tensor's principal value of largest size. A coupling is the size of eQVzz/h, for the isotope's tabulated quadrupole moment Q (Stone, IAEA, INDC(NDS)-0833, 2021). A site's number counts its element's sites in the structure's order.", "Spin–orbit coupling is left out, which can move the gradients at and beside Au. In our tests it moved some heavy elements' by next to nothing, and Bi's in Bi₂Se₃ by over half."], "caution": "Some of these results are doubtful; see the notes after them.", "structure": {"cell": {"a": 4.608, "c": 10.414}, "sites": [["Sr", "2g", 0, 0.5, 0.2537], ["Ag", "1a", 0, 0, 0], ["Ag", "1b", 0.5, 0.5, 0], ["Ag", "2g", 0, 0.5, 0.6396], ["Au", "1c", 0.5, 0.5, 0.5], ["Zn", "1d", 0, 0, 0.5], ["Zn", "2g", 0, 0.5, 0.8834]], "relaxed_in": "r²SCAN", "starting_structure": "a calculated one from the Alexandria database"}, "values": {"sites": {"Sr": {"Vzz_1e21_V_per_m2": 0.48, "asymmetry": 0.19, "isotope": "87Sr", "quadrupole_coupling_size_MHz": 3.52, "highest_NQR_line_MHz": 0.585}, "Ag1": {"Vzz_1e21_V_per_m2": 6.46, "asymmetry": 0.0}, "Ag2": {"Vzz_1e21_V_per_m2": 6.27, "asymmetry": 0.0}, "Ag3": {"Vzz_1e21_V_per_m2": 3.96, "asymmetry": 0.72}, "Au": {"Vzz_1e21_V_per_m2": 8.45, "asymmetry": 0.0, "Vzz_axis": "along c", "isotope": "197Au", "quadrupole_coupling_size_MHz": 112, "highest_NQR_line_MHz": 55.9}, "Zn1": {"Vzz_1e21_V_per_m2": null}, "Zn2": {"Vzz_1e21_V_per_m2": -1.78, "asymmetry": 0.03, "isotope": "67Zn", "quadrupole_coupling_size_MHz": 5.25, "highest_NQR_line_MHz": 1.57}}}, "ground_state": {"method": "r²SCAN", "program": "dft", "energy_above_hull_meV_per_atom": 83, "magnetic_order": "none"}, "notes_on_the_results": {"notes": ["In 10²¹ V/m², Vzz comes out as +0.17 (asymmetry 0.00) at Zn1. That isn't given as a value, since it changes much with the k-points.", "By Löwdin's projections in the DFT code, Au's d orbitals hold 9.79 electrons, and dxy + dx²−y² − (dxz + dyz)/2 − dz² is +0.01, with z along the axis of Vzz. These counts move charge from anions to cations, so they compare only between sites with like neighbours, and to about 0.03 electron. A positive imbalance makes Vzz more positive, but uneven p orbitals, which aren't counted, often outweigh it.", "The gradient at Au is less sure than the known error says. Those of linear gold(I) were 11 to 38% too small, and those of square-planar gold(III) up to 1.9 mm/s off, most of all where the measured one is near zero.", "At Sr, Ag1, Ag2, Ag3 and Zn2, a coarser mesh of k-points may change the gradient by up to a quarter, or by 0.04 × 10²¹ V/m² where it is small."]}, "run_times": {"this_property": ["r²SCAN single point with electric field gradients (10 atoms, 1,800 k-points): 2.4 min on 4 vCPUs (Intel Xeon).", "r²SCAN single point with electric field gradients on a coarser k-mesh as a check (10 atoms, 800 k-points): 63 s on 4 vCPUs (Intel Xeon).", "r²SCAN single point (10 atoms, 384 k-points): 64 s on 4 vCPUs (Intel Xeon).", "Together these used 18 vCPU-minutes."]}}